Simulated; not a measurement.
{"series": "the step X–H → bare X + H on a nearby anion (X is the site's own atom), at the dangling bonds in a stack of Al₂SiO₅ on GaN(0001)", "what_changes": "the site", "about": "These values are gathered from the members' own records, and the series may have further members that aren't given here. A pair of members is compared in the methods that have both. The methods disagree on it if two put it in opposite orders, each by more than any stated margin, and it's otherwise too close to tell if one is within that margin. Signs are counted likewise. A percentage is null where the mean size is within the margin. Agreement between methods doesn't show that they're right.", "quantities": [{"quantity": "the barrier from the start, in eV", "methods_and_checks": ["Plane-wave PAW DFT, with waves that fade out about a cutoff of 510 eV and end at 561, the one k-point (¼, ¼, ¼) and 0.01 eV of Gaussian smearing. A learned potential proposed each route, and r²SCAN and HSE06 each relaxed its ends and its elastic band, unless a member's note says otherwise. The other hybrids are single points on HSE06's path, and the other functionals on r²SCAN's. Each member has its own lowest route, so the partner atoms can differ, as well as what the series changes. A route has a start and an end. Each is this route's own local minimum, with the reactants or the products side by side, and their lowest form can lie well under it. Against 10 measured activation energies of H₂'s reaction with dangling bonds and of the H's loss, with zero-point terms, HSE06 was 0.35 eV off on average (16% of their size). That missed our marks, but beat predicting no change between like cases. The others' mean misses were: HISS 0.36 eV (17%), r²SCAN 0.39 eV (18%). At the Si and Ge of a channel, its barriers counted from H₂ in the gas were on average 0.33 eV too low (21%), and its energies to free an H atom 0.48 eV too high (18%). Some of the measured barriers count from H₂ dissolved in the oxide, which could move that first error by 0.1 eV (6%) either way. Those are all in Si, SiGe, SiC or SiO₂, and no other material's, passivant's or step's energy was checked."], "members": [{"member": "a dangling bond on Ga, backed by three N, at H165, 0.9 Å into the GaN from interface 1, the Ga face, (0001), of GaN under Al₂SiO₅", "note": "In r²SCAN another route's end, with the products placed otherwise, lies 0.16 eV under this one's, so the barrier from there is that much higher.", "HSE06": 2.08, "HISS": 2.33, "r²SCAN": 2.05, "RPBE": 1.9}, {"member": "a dangling bond on N, backed by three Ga, at H166, 1.0 Å into the GaN from interface 2, the N face, (000-1), of GaN under Al₂SiO₅", "note": "In r²SCAN another route's end, with the products placed otherwise, lies 0.18 eV under this one's, so the barrier from there is that much higher.", "HSE06": 1.85, "HISS": 1.93, "r²SCAN": 1.87, "RPBE": 1.79}], "agreement": {"margin": 0.05, "all methods": {"on_each_member's_sign": {"agree": 2, "disagree": 0}, "on_each_pair's_order": {"agree": 1, "disagree": 0}}, "HISS against HSE06": {"on_each_member's_sign": {"agree": 2, "disagree": 0}, "on_each_pair's_order": {"agree": 1, "disagree": 0}, "mean_difference": 0.165, "mean_absolute_difference_as_percent_of_the_mean_size": 8.4, "mean_absolute_difference_in_changes_between_members_as_percent_of_their_mean_size": 73.9}, "r²SCAN against HSE06": {"on_each_member's_sign": {"agree": 2, "disagree": 0}, "on_each_pair's_order": {"agree": 1, "disagree": 0}, "mean_difference": -0.005, "mean_absolute_difference_as_percent_of_the_mean_size": 1.3, "mean_absolute_difference_in_changes_between_members_as_percent_of_their_mean_size": 21.7}, "RPBE against HSE06": {"on_each_member's_sign": {"agree": 2, "disagree": 0}, "on_each_pair's_order": {"agree": 1, "disagree": 0}, "mean_difference": -0.12, "mean_absolute_difference_as_percent_of_the_mean_size": 6.1, "mean_absolute_difference_in_changes_between_members_as_percent_of_their_mean_size": 52.2}}}, {"quantity": "the reverse barrier, in eV", "methods_and_checks": ["Plane-wave PAW DFT, with waves that fade out about a cutoff of 510 eV and end at 561, the one k-point (¼, ¼, ¼) and 0.01 eV of Gaussian smearing. A learned potential proposed each route, and r²SCAN and HSE06 each relaxed its ends and its elastic band, unless a member's note says otherwise. The other hybrids are single points on HSE06's path, and the other functionals on r²SCAN's. Each member has its own lowest route, so the partner atoms can differ, as well as what the series changes. A route has a start and an end. Each is this route's own local minimum, with the reactants or the products side by side, and their lowest form can lie well under it. Against 10 measured activation energies of H₂'s reaction with dangling bonds and of the H's loss, with zero-point terms, HSE06 was 0.35 eV off on average (16% of their size). That missed our marks, but beat predicting no change between like cases. The others' mean misses were: HISS 0.36 eV (17%), r²SCAN 0.39 eV (18%). At the Si and Ge of a channel, its barriers counted from H₂ in the gas were on average 0.33 eV too low (21%), and its energies to free an H atom 0.48 eV too high (18%). Some of the measured barriers count from H₂ dissolved in the oxide, which could move that first error by 0.1 eV (6%) either way. Those are all in Si, SiGe, SiC or SiO₂, and no other material's, passivant's or step's energy was checked."], "members": [{"member": "a dangling bond on Ga, backed by three N, at H165, 0.9 Å into the GaN from interface 1, the Ga face, (0001), of GaN under Al₂SiO₅", "note": "In r²SCAN another route's end, with the products placed otherwise, lies 0.16 eV under this one's, so the barrier from there is that much higher.", "HSE06": 0.16, "HISS": 0.21, "r²SCAN": 0.1, "RPBE": 0.07}, {"member": "a dangling bond on N, backed by three Ga, at H166, 1.0 Å into the GaN from interface 2, the N face, (000-1), of GaN under Al₂SiO₅", "note": "In r²SCAN another route's end, with the products placed otherwise, lies 0.18 eV under this one's, so the barrier from there is that much higher.", "HSE06": 0.11, "HISS": 0.11, "r²SCAN": 0.11, "RPBE": 0.1}], "agreement": {"margin": 0.05, "all methods": {"on_each_member's_sign": {"agree": 2, "disagree": 0}, "on_each_pair's_order": {"agree": 0, "disagree": 0, "too_close_to_tell": 1}}, "HISS against HSE06": {"on_each_member's_sign": {"agree": 2, "disagree": 0}, "on_each_pair's_order": {"agree": 0, "disagree": 0, "too_close_to_tell": 1}, "mean_difference": 0.025, "mean_absolute_difference_as_percent_of_the_mean_size": 18.5, "mean_absolute_difference_in_changes_between_members_as_percent_of_their_mean_size": null}, "r²SCAN against HSE06": {"on_each_member's_sign": {"agree": 2, "disagree": 0}, "on_each_pair's_order": {"agree": 0, "disagree": 0, "too_close_to_tell": 1}, "mean_difference": -0.03, "mean_absolute_difference_as_percent_of_the_mean_size": 22.2, "mean_absolute_difference_in_changes_between_members_as_percent_of_their_mean_size": null}, "RPBE against HSE06": {"on_each_member's_sign": {"agree": 2, "disagree": 0}, "on_each_pair's_order": {"agree": 0, "disagree": 0, "too_close_to_tell": 1}, "mean_difference": -0.05, "mean_absolute_difference_as_percent_of_the_mean_size": 37.0, "mean_absolute_difference_in_changes_between_members_as_percent_of_their_mean_size": null}}}, {"quantity": "the reaction energy, in eV", "methods_and_checks": ["Plane-wave PAW DFT, with waves that fade out about a cutoff of 510 eV and end at 561, the one k-point (¼, ¼, ¼) and 0.01 eV of Gaussian smearing. A learned potential proposed each route, and r²SCAN and HSE06 each relaxed its ends and its elastic band, unless a member's note says otherwise. The other hybrids are single points on HSE06's path, and the other functionals on r²SCAN's. Each member has its own lowest route, so the partner atoms can differ, as well as what the series changes. A route has a start and an end. Each is this route's own local minimum, with the reactants or the products side by side, and their lowest form can lie well under it. Against 10 measured activation energies of H₂'s reaction with dangling bonds and of the H's loss, with zero-point terms, HSE06 was 0.35 eV off on average (16% of their size). That missed our marks, but beat predicting no change between like cases. The others' mean misses were: HISS 0.36 eV (17%), r²SCAN 0.39 eV (18%). At the Si and Ge of a channel, its barriers counted from H₂ in the gas were on average 0.33 eV too low (21%), and its energies to free an H atom 0.48 eV too high (18%). Some of the measured barriers count from H₂ dissolved in the oxide, which could move that first error by 0.1 eV (6%) either way. Those are all in Si, SiGe, SiC or SiO₂, and no other material's, passivant's or step's energy was checked."], "members": [{"member": "a dangling bond on Ga, backed by three N, at H165, 0.9 Å into the GaN from interface 1, the Ga face, (0001), of GaN under Al₂SiO₅", "note": "In r²SCAN another route's end, with the products placed otherwise, lies 0.16 eV under this one's, so the barrier from there is that much higher.", "HSE06": 1.93, "HISS": 2.11, "r²SCAN": 1.96, "RPBE": 1.83}, {"member": "a dangling bond on N, backed by three Ga, at H166, 1.0 Å into the GaN from interface 2, the N face, (000-1), of GaN under Al₂SiO₅", "note": "In r²SCAN another route's end, with the products placed otherwise, lies 0.18 eV under this one's, so the barrier from there is that much higher.", "HSE06": 1.74, "HISS": 1.82, "r²SCAN": 1.75, "RPBE": 1.69}], "agreement": {"margin": 0.05, "all methods": {"on_each_member's_sign": {"agree": 2, "disagree": 0}, "on_each_pair's_order": {"agree": 1, "disagree": 0}}, "HISS against HSE06": {"on_each_member's_sign": {"agree": 2, "disagree": 0}, "on_each_pair's_order": {"agree": 1, "disagree": 0}, "mean_difference": 0.13, "mean_absolute_difference_as_percent_of_the_mean_size": 7.1, "mean_absolute_difference_in_changes_between_members_as_percent_of_their_mean_size": 52.6}, "r²SCAN against HSE06": {"on_each_member's_sign": {"agree": 2, "disagree": 0}, "on_each_pair's_order": {"agree": 1, "disagree": 0}, "mean_difference": 0.02, "mean_absolute_difference_as_percent_of_the_mean_size": 1.1, "mean_absolute_difference_in_changes_between_members_as_percent_of_their_mean_size": 10.5}, "RPBE against HSE06": {"on_each_member's_sign": {"agree": 2, "disagree": 0}, "on_each_pair's_order": {"agree": 1, "disagree": 0}, "mean_difference": -0.075, "mean_absolute_difference_as_percent_of_the_mean_size": 4.1, "mean_absolute_difference_in_changes_between_members_as_percent_of_their_mean_size": 26.3}}}, {"quantity": "the top's height over the separated reactants, with the site neutral, any molecule in the gas and any carrier at the band edge of GaN, in eV", "methods_and_checks": ["Plane-wave PAW DFT, with waves that fade out about a cutoff of 510 eV and end at 561, the one k-point (¼, ¼, ¼) and 0.01 eV of Gaussian smearing. A learned potential proposed each route, and r²SCAN and HSE06 each relaxed its ends and its elastic band, unless a member's note says otherwise. The other hybrids are single points on HSE06's path, and the other functionals on r²SCAN's. Each member has its own lowest route, so the partner atoms can differ, as well as what the series changes. A route has a start and an end. Each is this route's own local minimum, with the reactants or the products side by side, and their lowest form can lie well under it. Against 10 measured activation energies of H₂'s reaction with dangling bonds and of the H's loss, with zero-point terms, HSE06 was 0.35 eV off on average (16% of their size). That missed our marks, but beat predicting no change between like cases. The others' mean misses were: HISS 0.36 eV (17%), r²SCAN 0.39 eV (18%). At the Si and Ge of a channel, its barriers counted from H₂ in the gas were on average 0.33 eV too low (21%), and its energies to free an H atom 0.48 eV too high (18%). Some of the measured barriers count from H₂ dissolved in the oxide, which could move that first error by 0.1 eV (6%) either way. Those are all in Si, SiGe, SiC or SiO₂, and no other material's, passivant's or step's energy was checked."], "members": [{"member": "a dangling bond on Ga, backed by three N, at H165, 0.9 Å into the GaN from interface 1, the Ga face, (0001), of GaN under Al₂SiO₅", "note": "In r²SCAN another route's end, with the products placed otherwise, lies 0.16 eV under this one's, so the barrier from there is that much higher.", "HSE06": 2.08, "HISS": 2.33, "r²SCAN": 2.05, "RPBE": 1.9}, {"member": "a dangling bond on N, backed by three Ga, at H166, 1.0 Å into the GaN from interface 2, the N face, (000-1), of GaN under Al₂SiO₅", "note": "In r²SCAN another route's end, with the products placed otherwise, lies 0.18 eV under this one's, so the barrier from there is that much higher.", "HSE06": 1.85, "HISS": 1.93, "r²SCAN": 1.87, "RPBE": 1.79}], "agreement": {"margin": 0.05, "all methods": {"on_each_member's_sign": {"agree": 2, "disagree": 0}, "on_each_pair's_order": {"agree": 1, "disagree": 0}}, "HISS against HSE06": {"on_each_member's_sign": {"agree": 2, "disagree": 0}, "on_each_pair's_order": {"agree": 1, "disagree": 0}, "mean_difference": 0.165, "mean_absolute_difference_as_percent_of_the_mean_size": 8.4, "mean_absolute_difference_in_changes_between_members_as_percent_of_their_mean_size": 73.9}, "r²SCAN against HSE06": {"on_each_member's_sign": {"agree": 2, "disagree": 0}, "on_each_pair's_order": {"agree": 1, "disagree": 0}, "mean_difference": -0.005, "mean_absolute_difference_as_percent_of_the_mean_size": 1.3, "mean_absolute_difference_in_changes_between_members_as_percent_of_their_mean_size": 21.7}, "RPBE against HSE06": {"on_each_member's_sign": {"agree": 2, "disagree": 0}, "on_each_pair's_order": {"agree": 1, "disagree": 0}, "mean_difference": -0.12, "mean_absolute_difference_as_percent_of_the_mean_size": 6.1, "mean_absolute_difference_in_changes_between_members_as_percent_of_their_mean_size": 52.2}}}]}